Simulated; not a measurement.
{"material": "MoAl₅ on GaN(0001)", "family": "contacts to nitride semiconductors", "design": {"semiconductor": "GaN", "face": "(0001)", "contact": "MoAl5"}, "name": "MoAl₅ on GaN(0001)", "semiconductor": "GaN", "semiconductor_face": "(0001)", "contact": "MoAl5", "contact_structure": "relaxed from COD 1522874", "contact_space_group": "P6_322", "spin": "none, so any magnetic order is left out", "terminating_element": null, "segregated_element": null, "method": "Periodic cells of alternating semiconductor and contact, each with two interfaces and its own orientation of the contact, which takes the strain. The learned potential PET-MAD chose each cell's endings and arrangement. Our DFT code then relaxed all but the semiconductor's middle in r²SCAN (PAW, 480 eV). A barrier joins r²SCAN's Fermi level to the bulk's HSE06 band edges through the electrostatic potential in that middle, with spin–orbit coupling in the valence edge. It is the named face's, and the interface energy is the mean of that face's and the opposite one's. The interface energy is against the bulk semiconductor and the strained contact, whose strain energy is the learned potential's, at the chemical potentials given, which are in the middle of any range that is left free, and against the pure element for any added atoms. That with no reservoir has each cell at the potentials that favour it least, of those that the two crystals allow. A relaxation has settled once its forces are under 0.12 eV/Å and the next step promises under 0.03 eV, or once they are under 0.35 eV/Å and two steps have gained under 0.03 eV.", "check_against_measurements": {"summary": "This method failed its comparison with measurements on such contacts. Against published electron barriers of 13 contacts on GaN and AlN, it was 1.16 eV off (root mean square), though studies of n-type and p-type layers differ by more than that among themselves. Within one study, the difference between two contacts was 1.00 eV off, which is worse than the 0.42 eV of predicting none. AlGaN₂, BN, most compounds and interface energies are unchecked. That comparison came before the search was made to favour stoichiometric faces, and a rerun of most of its cases was still worse than predicting none. The calculated gaps of GaN and AlN are 3.15 and 5.61 eV, against a measured 3.43 (Liu et al., MRS Proceedings) and 6.02 (Physical Review B 82, 075208, 2010). So these values are this method's, and aren't known to be a real contact's.", "properties": {}}, "notes": ["on this polar face the barrier is rough, as the potential's slope in the semiconductor's middle is followed in a straight line to the face", "every interface is clean and at 0 K; the search lets the outer 3 to 4 Å of each crystal mix, which for a reactive metal can take up most or all of the contact, as that may be only 11 Å thick", "the search is short and can miss the lowest arrangement, and the barriers have no image lowering or band bending", "the k-mesh is shifted to leave out the zone's centre, so states at a band's very edge aren't sampled; a negative barrier means that the Fermi level lies in the band, and its size is rough", "VASP supplied the band edges' small steps from the k-mesh to the true extrema, and the spin–orbit shift", "in choosing the cells, any more or less N than a stoichiometric face has was priced at whichever end of the semiconductor's range of chemical potentials favours it least", "the search could add or remove outer atoms, so the element that meets the contact needn't be the one that usually ends this face"], "caution": "Some of these results are doubtful; see the notes after them.", "electron_barrier_eV": 0.84, "hole_barrier_eV": 2.31, "hse06_band_gap_eV": 3.15, "interface_energy_J_per_m2": -0.37, "interface_energy_with_no_reservoir_J_per_m2": 0.48, "values_are": "means over the cells", "cells_without_a_result": 0, "barrier_standard_error_eV": 0.19, "barrier_standard_error_is": "from the 0.27 eV by which such a contact's cells usually scatter", "chemical_potentials_against_the_elements_eV": {"Ga": -0.65, "N": -0.65, "Mo": -0.8, "Al": -0.16}, "cells": [{"contact_face": "(0001)", "contact_strains_percent": [-0.0, -0.0], "area_angstrom2": 61.6, "formula": "Al66Ga56Mo12N65", "electron_barrier_eV": 0.77, "hole_barrier_eV": 2.38, "interface_energy_J_per_m2": -0.48, "rough_electron_barrier_at_the_opposite_face_eV": 0.5, "k_mesh": [4, 4, 1], "largest_force_eV_per_angstrom": 0.066, "relaxation_settled": true, "thickest_mixed_layer_angstrom": 0.7, "contact_atoms": 78, "contact_atoms_over_3.6_angstrom_from_the_semiconductors": 50, "structure_from_the_learned_potential": {"lattice_angstrom": [[-1.594, 8.284, 0.0], [-6.377, -5.523, 0.0], [-3.482, -2.314, 41.386]], "species": ["Mo", "Al", "Al", "Mo", "Al", "Al", "Al", "Mo", "Al", "N", "N", "Al", "Al", "Al", "Al", "Al", "Al", "Al", "N", "N", "N", "N", "N", "N", "N", "Ga", "Ga", "Ga", "Ga", "Ga", "Ga", "Ga", "N", "N", "N", "N", "N", "N", "N", "Ga", "Ga", "Ga", "Ga", "Ga", "Ga", "Ga", "N", "N", "N", "N", "N", "N", "N", "Ga", "Ga", "Ga", "Ga", "Ga", "Ga", "Ga", "N", "N", "N", "N", "N", "N", "N", "Ga", "Ga", "Ga", "Ga", "Ga", "Ga", "Ga", "N", "N", "N", "N", "N", "N", "N", "Ga", "Ga", "Ga", "Ga", "Ga", "Ga", "Ga", "N", "N", "N", "N", "N", "N", "N", "Ga", "Ga", "Ga", "Ga", "Ga", "Ga", "Ga", "N", "N", "N", "N", "N", "N", "N", "Ga", "Ga", "Ga", "Ga", "Ga", "Ga", "Ga", "Ga", "N", "N", "N", "N", "N", "N", "Ga", "N", "Ga", "Ga", "Ga", "Ga", "Ga", "Al", "Al", "N", "N", "N", "N", "N", "N", "N", "Al", "Al", "Al", "Al", "Al", "Al", "Al", "Al", "Al", "Al", "Al", "Al", "Mo", "Mo", "Mo", "Al", "Al", "Al", "Al", "Al", "Al", "Al", "Al", "Al", "Al", "Al", "Al", "Al", "Al", "Al", "Mo", "Mo", "Mo", "Al", "Al", "Al", "Al", "Al", "Al", "Al", "Al", "Al", "Al", "Al", "Al", "Al", "Al", "Al", "Mo", "Mo", "Mo", "Al", "Al", "Al", "Al", "Al", "Al", "Al", "Al", "Al"], "cartesian_positions_angstrom": [[-1.702, 7.966, -15.096], [-3.899, 6.235, -14.913], [-5.238, 1.562, -14.8], [-3.228, 3.505, -14.819], [-6.838, -3.009, -14.757], [-2.557, 0.826, -14.752], [-1.221, 5.258, -14.724], [-4.866, -1.124, -14.698], [-5.941, 4.127, -14.66], [-1.523, 6.435, -13.178], [-3.068, -1.782, -13.12], [-2.083, 2.514, -12.645], [-3.106, 5.43, -12.64], [-7.705, 2.748, -12.618], [-6.153, 0.242, -12.596], [-4.833, 2.859, -12.567], [-4.67, -2.687, -12.547], [-3.259, -0.053, -12.47], [-1.624, 2.74, -10.814], [-3.17, 5.496, -10.753], [-6.368, -5.51, -10.757], [-6.348, 0.004, -10.73], [-4.796, -2.736, -10.691], [-4.758, 2.791, -10.66], [-3.2, -0.009, -10.619], [-1.575, 4.586, -10.095], [-6.399, -3.675, -10.091], [-1.57, -0.944, -10.064], [-6.365, 1.851, -10.037], [-4.77, 4.627, -10.027], [-3.193, 1.842, -10.0], [-4.8, -0.919, -9.985], [-1.585, 4.594, -8.147], [-6.384, -3.679, -8.144], [-1.581, -0.927, -8.127], [-6.376, 1.844, -8.109], [-4.781, 4.612, -8.1], [-3.181, 1.844, -8.081], [-4.786, -0.919, -8.073], [-0.001, 0.008, -7.462], [-3.175, 5.52, -7.46], [-3.175, -0.006, -7.448], [-4.782, 2.768, -7.446], [-1.584, 2.767, -7.451], [-4.79, -2.767, -7.449], [-6.385, 0.004, -7.448], [-4.785, -2.764, -5.512], [-6.38, 0.002, -5.512], [-3.184, -0.002, -5.511], [-4.782, 2.762, -5.51], [0.0, 0.003, -5.521], [-1.59, 2.764, -5.514], [-3.183, 5.521, -5.519], [-6.376, -3.682, -4.859], [-1.593, 4.603, -4.859], [-4.782, -0.92, -4.864], [-6.377, 1.844, -4.862], [-1.59, -0.921, -4.862], [-3.186, 1.841, -4.863], [-4.78, 4.604, -4.863], [-6.377, -3.682, -2.917], [-1.594, 4.602, -2.917], [-4.783, -0.92, -2.917], [-6.377, 1.841, -2.917], [-1.594, -0.92, -2.917], [-3.188, 1.841, -2.917], [-4.783, 4.602, -2.917], [-4.783, -2.761, -2.277], [-6.377, 0.0, -2.277], [-3.188, 0.0, -2.277], [-4.783, 2.761, -2.277], [0.0, 0.0, -2.277], [-1.594, 2.761, -2.277], [-3.188, 5.522, -2.277], [-4.783, -2.761, -0.32], [-6.377, 0.0, -0.32], [-3.188, 0.0, -0.32], [-4.783, 2.761, -0.32], [0.0, 0.0, -0.32], [-1.594, 2.761, -0.32], [-3.188, 5.522, -0.32], [-6.377, -3.682, 0.32], [-1.594, 4.602, 0.32], [-4.783, -0.92, 0.32], [-6.377, 1.841, 0.32], [-1.594, -0.92, 0.32], [-3.188, 1.841, 0.32], [-4.783, 4.602, 0.32], [-6.377, -3.682, 2.277], [-1.594, 4.602, 2.277], [-4.783, -0.92, 2.277], [-6.377, 1.841, 2.277], [-1.594, -0.92, 2.277], [-3.188, 1.841, 2.277], [-4.783, 4.602, 2.277], [-4.783, -2.761, 2.917], [-6.377, 0.0, 2.917], [-3.188, 0.0, 2.917], [-4.783, 2.761, 2.917], [0.0, 0.0, 2.917], [-1.594, 2.761, 2.917], [-3.188, 5.522, 2.917], [-4.785, -2.763, 4.868], [-6.384, 0.006, 4.908], [-3.182, -0.011, 4.871], [-4.785, 2.755, 4.909], [-0.003, -0.004, 4.914], [-1.596, 2.758, 4.869], [-3.19, 5.535, 4.87], [-6.376, -3.668, 5.493], [-1.62, 4.594, 5.483], [-4.771, -0.926, 5.48], [-6.382, 1.845, 5.527], [-1.604, -0.925, 5.53], [-3.173, 1.818, 5.484], [-4.777, 4.621, 5.48], [-6.398, -0.122, 7.978], [-3.157, 1.79, 7.444], [-6.377, -3.643, 7.456], [-4.756, 4.643, 7.434], [-4.769, -0.946, 7.432], [-1.627, -0.917, 7.521], [-6.382, 1.848, 7.639], [-4.668, 2.823, 7.966], [-1.653, 4.579, 7.442], [-1.609, 2.753, 8.103], [-3.185, 5.537, 8.18], [-4.757, -2.769, 8.099], [-0.092, 0.075, 8.074], [-3.237, -0.019, 8.174], [-6.273, 1.815, 9.819], [-1.524, 4.577, 10.733], [-4.705, 2.75, 9.936], [-4.709, -2.735, 10.05], [-1.628, 2.746, 10.071], [-3.215, 5.446, 10.164], [-7.799, 2.929, 10.034], [-3.348, -0.011, 10.168], [-6.429, -0.028, 9.931], [-4.801, 4.461, 10.728], [-6.335, -3.425, 10.714], [-3.245, 1.848, 10.709], [-4.983, -0.956, 10.782], [-2.138, -1.198, 11.02], [-1.497, 8.006, 11.782], [-1.954, 2.055, 13.185], [-6.6, 1.002, 13.282], [-5.131, 5.782, 13.191], [-7.208, 4.12, 13.473], [-2.518, 4.824, 13.313], [-4.022, 0.226, 13.227], [-4.634, 2.976, 13.321], [-6.24, -1.607, 13.352], [-3.072, 7.546, 13.578], [-7.267, -0.365, 15.526], [-2.488, 0.576, 15.562], [-5.623, 4.214, 15.548], [-3.026, 3.267, 15.498], [-4.58, -1.328, 15.477], [-7.756, 2.34, 15.547], [-6.802, -3.119, 15.554], [-3.592, 6.024, 15.579], [-5.14, 1.448, 15.52], [-6.202, -1.61, 17.738], [-3.018, 7.587, 17.752], [-4.613, 2.971, 17.749], [-2.484, 4.818, 17.745], [-4.089, 0.209, 17.733], [-7.279, 3.908, 17.741], [-1.96, 2.061, 17.76], [-5.159, 5.736, 17.744], [-6.744, 1.133, 17.754], [-1.41, 3.576, 19.954], [-3.005, -1.025, 19.947], [-6.197, 2.661, 19.95], [-3.546, 1.772, 19.949], [-5.15, -2.825, 19.947], [-1.958, 6.378, 19.962], [-5.702, -0.095, 19.959], [-0.923, 0.824, 19.964], [-4.108, 4.504, 19.942], [-2.494, 4.809, 22.155], [-4.068, 0.225, 22.149], [-7.294, 3.906, 22.162], [-1.967, 2.068, 22.177], [-5.148, 5.733, 22.125], [-6.739, 1.15, 22.153], [-6.218, -1.624, 22.169], [-3.031, 7.583, 22.186], [-4.608, 2.967, 22.155], [-7.247, -0.367, 24.358], [-2.457, 0.542, 24.422], [-5.675, 4.145, 24.305], [-3.066, 3.302, 24.427], [-4.615, -1.319, 24.3], [-7.834, 2.33, 24.378], [-6.771, -3.093, 24.394], [-3.56, 6.056, 24.33], [-5.152, 1.43, 24.363]]}, "structure_relaxed_in_r2scan": {"lattice_angstrom": [[-1.594, 8.284, 0.0], [-6.377, -5.523, 0.0], [-3.474, -2.414, 41.367]], "species": ["Mo", "Al", "Al", "Mo", "Al", "Al", "Al", "Mo", "Al", "N", "N", "Al", "Al", "Al", "Al", "Al", "Al", "Al", "N", "N", "N", "N", "N", "N", "N", "Ga", "Ga", "Ga", "Ga", "Ga", "Ga", "Ga", "N", "N", "N", "N", "N", "N", "N", "Ga", "Ga", "Ga", "Ga", "Ga", "Ga", "Ga", "N", "N", "N", "N", "N", "N", "N", "Ga", "Ga", "Ga", "Ga", "Ga", "Ga", "Ga", "N", "N", "N", "N", "N", "N", "N", "Ga", "Ga", "Ga", "Ga", "Ga", "Ga", "Ga", "N", "N", "N", "N", "N", "N", "N", "Ga", "Ga", "Ga", "Ga", "Ga", "Ga", "Ga", "N", "N", "N", "N", "N", "N", "N", "Ga", "Ga", "Ga", "Ga", "Ga", "Ga", "Ga", "N", "N", "N", "N", "N", "N", "N", "Ga", "Ga", "Ga", "Ga", "Ga", "Ga", "Ga", "Ga", "N", "N", "N", "N", "N", "N", "Ga", "N", "Ga", "Ga", "Ga", "Ga", "Ga", "Al", "Al", "N", "N", "N", "N", "N", "N", "N", "Al", "Al", "Al", "Al", "Al", "Al", "Al", "Al", "Al", "Al", "Al", "Al", "Mo", "Mo", "Mo", "Al", "Al", "Al", "Al", "Al", "Al", "Al", "Al", "Al", "Al", "Al", "Al", "Al", "Al", "Al", "Mo", "Mo", "Mo", "Al", "Al", "Al", "Al", "Al", "Al", "Al", "Al", "Al", "Al", "Al", "Al", "Al", "Al", "Al", "Mo", "Mo", "Mo", "Al", "Al", "Al", "Al", "Al", "Al", "Al", "Al", "Al"], "cartesian_positions_angstrom": [[-1.842, 8.031, -15.031], [-4.002, 6.28, -14.886], [-5.369, 1.598, -14.828], [-3.34, 3.554, -14.799], [-6.975, -2.945, -14.802], [-2.705, 0.875, -14.784], [-1.306, 5.282, -14.698], [-4.963, -1.122, -14.67], [-6.099, 4.156, -14.628], [-1.582, 6.421, -13.162], [-3.092, -1.752, -13.087], [-2.196, 2.493, -12.668], [-3.158, 5.451, -12.632], [-7.521, 2.682, -12.598], [-6.173, 0.271, -12.581], [-4.87, 2.843, -12.543], [-4.655, -2.674, -12.532], [-3.329, -0.012, -12.48], [-1.623, 2.725, -10.832], [-3.178, 5.493, -10.73], [-6.358, -5.521, -10.739], [-6.358, 0.004, -10.694], [-4.796, -2.739, -10.664], [-4.755, 2.803, -10.617], [-3.208, -0.03, -10.606], [-1.582, 4.575, -10.113], [-6.399, -3.687, -10.106], [-1.569, -0.943, -10.085], [-6.358, 1.851, -10.028], [-4.774, 4.628, -10.011], [-3.191, 1.829, -10.018], [-4.808, -0.924, -9.982], [-1.589, 4.588, -8.138], [-6.385, -3.68, -8.135], [-1.58, -0.929, -8.119], [-6.374, 1.843, -8.084], [-4.782, 4.616, -8.071], [-3.178, 1.838, -8.077], [-4.79, -0.92, -8.052], [-0.002, 0.006, -7.468], [-3.173, 5.52, -7.465], [-3.174, -0.01, -7.458], [-4.777, 2.765, -7.453], [-1.586, 2.762, -7.458], [-4.795, -2.768, -7.45], [-6.39, -0.0, -7.453], [-4.786, -2.766, -5.501], [-6.381, 0.001, -5.504], [-3.183, -0.004, -5.506], [-4.78, 2.76, -5.504], [0.0, 0.003, -5.514], [-1.59, 2.763, -5.508], [-3.182, 5.521, -5.511], [-6.378, -3.683, -4.864], [-1.593, 4.601, -4.864], [-4.782, -0.921, -4.871], [-6.377, 1.843, -4.87], [-1.59, -0.922, -4.868], [-3.185, 1.839, -4.87], [-4.78, 4.602, -4.87], [-6.377, -3.682, -2.917], [-1.594, 4.602, -2.917], [-4.783, -0.92, -2.917], [-6.377, 1.841, -2.917], [-1.594, -0.92, -2.917], [-3.188, 1.841, -2.917], [-4.783, 4.602, -2.917], [-4.783, -2.761, -2.277], [-6.377, 0.0, -2.277], [-3.188, 0.0, -2.277], [-4.783, 2.761, -2.277], [0.0, 0.0, -2.277], [-1.594, 2.761, -2.277], [-3.188, 5.522, -2.277], [-4.783, -2.761, -0.32], [-6.377, 0.0, -0.32], [-3.188, 0.0, -0.32], [-4.783, 2.761, -0.32], [0.0, 0.0, -0.32], [-1.594, 2.761, -0.32], [-3.188, 5.522, -0.32], [-6.377, -3.682, 0.32], [-1.594, 4.602, 0.32], [-4.783, -0.92, 0.32], [-6.377, 1.841, 0.32], [-1.594, -0.92, 0.32], [-3.188, 1.841, 0.32], [-4.783, 4.602, 0.32], [-6.377, -3.682, 2.277], [-1.594, 4.602, 2.277], [-4.783, -0.92, 2.277], [-6.377, 1.841, 2.277], [-1.594, -0.92, 2.277], [-3.188, 1.841, 2.277], [-4.783, 4.602, 2.277], [-4.783, -2.761, 2.917], [-6.377, 0.0, 2.917], [-3.188, 0.0, 2.917], [-4.783, 2.761, 2.917], [0.0, 0.0, 2.917], [-1.594, 2.761, 2.917], [-3.188, 5.522, 2.917], [-4.77, -2.752, 4.863], [-6.368, 0.01, 4.869], [-3.168, -0.006, 4.867], [-4.765, 2.77, 4.87], [0.0, 0.013, 4.873], [-1.578, 2.771, 4.867], [-3.171, 5.547, 4.869], [-6.358, -3.669, 5.514], [-1.591, 4.612, 5.508], [-4.768, -0.91, 5.502], [-6.375, 1.858, 5.496], [-1.578, -0.908, 5.555], [-3.163, 1.832, 5.492], [-4.76, 4.625, 5.493], [-6.37, 0.02, 8.048], [-3.144, 1.819, 7.434], [-6.34, -3.65, 7.467], [-4.74, 4.636, 7.434], [-4.767, -0.903, 7.446], [-1.568, -0.898, 7.544], [-6.373, 1.874, 7.443], [-4.732, 2.779, 7.984], [-1.592, 4.615, 7.458], [-1.574, 2.77, 8.09], [-3.162, 5.531, 8.171], [-4.728, -2.737, 8.098], [0.03, 0.055, 8.157], [-3.198, 0.001, 8.16], [-6.121, 1.859, 10.5], [-1.508, 4.595, 10.728], [-4.633, 2.742, 9.899], [-4.633, -2.681, 10.05], [-1.561, 2.772, 10.041], [-3.199, 5.438, 10.142], [-7.649, 3.005, 10.088], [-3.334, 0.004, 10.136], [-6.411, 0.066, 9.986], [-4.761, 4.435, 10.692], [-6.264, -3.355, 10.715], [-3.152, 1.857, 10.647], [-4.977, -0.918, 10.764], [-2.239, -1.27, 11.001], [-1.75, 8.107, 11.783], [-2.069, 1.97, 13.199], [-6.778, 0.978, 13.219], [-5.215, 5.707, 13.186], [-7.268, 4.099, 13.502], [-2.631, 4.729, 13.286], [-4.162, 0.157, 13.264], [-4.772, 2.914, 13.283], [-6.338, -1.656, 13.294], [-3.208, 7.458, 13.54], [-7.384, -0.436, 15.486], [-2.594, 0.504, 15.541], [-5.705, 4.116, 15.564], [-3.127, 3.19, 15.482], [-4.683, -1.397, 15.467], [-7.88, 2.29, 15.519], [-6.909, -3.17, 15.54], [-3.684, 5.956, 15.572], [-5.273, 1.376, 15.484], [-6.307, -1.677, 17.719], [-3.126, 7.519, 17.739], [-4.712, 2.892, 17.742], [-2.585, 4.741, 17.724], [-4.2, 0.143, 17.714], [-7.389, 3.837, 17.736], [-2.065, 1.99, 17.742], [-5.262, 5.669, 17.729], [-6.854, 1.071, 17.724], [-1.518, 3.51, 19.944], [-3.116, -1.093, 19.94], [-6.303, 2.601, 19.938], [-3.65, 1.696, 19.948], [-5.254, -2.904, 19.935], [-2.064, 6.298, 19.942], [-5.801, -0.15, 19.941], [-1.028, 0.759, 19.961], [-4.212, 4.435, 19.928], [-2.601, 4.745, 22.15], [-4.172, 0.165, 22.152], [-7.393, 3.836, 22.169], [-2.068, 2.007, 22.171], [-5.253, 5.666, 22.127], [-6.849, 1.088, 22.14], [-6.312, -1.681, 22.147], [-3.137, 7.511, 22.171], [-4.715, 2.915, 22.155], [-7.35, -0.428, 24.341], [-2.552, 0.475, 24.404], [-5.787, 4.077, 24.333], [-3.166, 3.23, 24.421], [-4.704, -1.364, 24.298], [-7.947, 2.274, 24.382], [-6.84, -3.157, 24.388], [-3.677, 5.977, 24.348], [-5.258, 1.382, 24.354]]}}, {"contact_face": "(0001)", "contact_strains_percent": [-0.0, -0.0], "area_angstrom2": 61.6, "formula": "Al51Ga56Mo9N64", "electron_barrier_eV": 0.91, "hole_barrier_eV": 2.24, "interface_energy_J_per_m2": -0.26, "rough_electron_barrier_at_the_opposite_face_eV": 0.56, "k_mesh": [4, 4, 1], "largest_force_eV_per_angstrom": 0.096, "relaxation_settled": true, "thickest_mixed_layer_angstrom": 0.5, "contact_atoms": 60, "contact_atoms_over_3.6_angstrom_from_the_semiconductors": 35, "structure_from_the_learned_potential": {"lattice_angstrom": [[-1.594, -8.284, 0.0], [6.377, -5.523, 0.0], [3.11, -0.566, 36.945]], "species": ["Mo", "Al", "Al", "Mo", "Al", "Mo", "Al", "Al", "Al", "N", "Al", "Al", "Al", "Al", "Al", "Al", "Al", "N", "N", "N", "N", "N", "N", "N", "Ga", "Ga", "Ga", "Ga", "Ga", "Ga", "Ga", "N", "N", "N", "N", "N", "N", "N", "Ga", "Ga", "Ga", "Ga", "Ga", "Ga", "Ga", "N", "N", "N", "N", "N", "N", "N", "Ga", "Ga", "Ga", "Ga", "Ga", "Ga", "Ga", "N", "N", "N", "N", "N", "N", "N", "Ga", "Ga", "Ga", "Ga", "Ga", "Ga", "Ga", "N", "N", "N", "N", "N", "N", "N", "Ga", "Ga", "Ga", "Ga", "Ga", "Ga", "Ga", "N", "N", "N", "N", "N", "N", "N", "Ga", "Ga", "Ga", "Ga", "Ga", "Ga", "Ga", "N", "N", "N", "N", "N", "N", "N", "Ga", "Ga", "Ga", "Ga", "Ga", "Ga", "Ga", "Ga", "N", "N", "N", "Ga", "Ga", "N", "N", "Ga", "N", "Ga", "Ga", "N", "Ga", "Al", "N", "Al", "Al", "N", "N", "N", "N", "N", "N", "Al", "Al", "Al", "Al", "Al", "Al", "Al", "Al", "Al", "Al", "Mo", "Mo", "Al", "Mo", "Al", "Al", "Al", "Al", "Al", "Al", "Al", "Al", "Al", "Al", "Al", "Al", "Al", "Al", "Al", "Mo", "Mo", "Mo", "Al", "Al", "Al", "Al", "Al", "Al", "Al", "Al", "Al"], "cartesian_positions_angstrom": [[-1.035, -7.868, -14.903], [1.618, -6.993, -14.802], [-0.707, -5.156, -14.784], [3.576, -8.998, -14.745], [3.096, -11.825, -14.743], [2.022, -4.329, -14.725], [0.967, -9.759, -14.736], [4.322, -6.28, -14.647], [0.01, -2.476, -14.571], [3.497, -3.703, -13.074], [0.452, -5.817, -12.66], [6.256, -5.855, -12.616], [1.514, -8.325, -12.587], [4.596, -8.036, -12.575], [3.056, -10.582, -12.563], [1.813, -2.811, -12.553], [3.225, -5.462, -12.477], [0.029, -5.549, -10.814], [6.364, -5.54, -10.758], [3.216, -10.98, -10.729], [1.611, -2.79, -10.704], [4.761, -8.276, -10.711], [1.586, -8.295, -10.685], [3.178, -5.509, -10.621], [4.797, -11.962, -10.128], [-0.006, -3.708, -10.107], [-0.013, -9.219, -10.05], [3.228, -3.658, -10.015], [1.59, -6.454, -10.01], [4.786, -6.44, -10.011], [3.194, -9.18, -9.983], [4.788, -11.964, -8.164], [-0.002, -3.689, -8.151], [-0.004, -9.207, -8.117], [3.204, -3.673, -8.091], [1.59, -6.448, -8.089], [4.788, -6.442, -8.091], [3.193, -9.195, -8.074], [1.589, -2.766, -7.462], [-0.008, -5.519, -7.465], [-1.589, -8.271, -7.46], [3.189, -5.52, -7.443], [3.207, -11.046, -7.448], [4.799, -8.283, -7.442], [1.587, -8.288, -7.435], [3.197, -11.048, -5.513], [1.59, -8.285, -5.502], [-0.003, -5.523, -5.524], [4.79, -8.285, -5.507], [3.19, -5.52, -5.508], [1.591, -2.763, -5.521], [0.003, 0.006, -5.521], [3.19, -3.678, -4.864], [-0.003, -9.207, -4.861], [4.787, -11.965, -4.858], [3.191, -9.204, -4.862], [1.594, -6.44, -4.862], [0.004, -3.685, -4.86], [4.786, -6.44, -4.863], [3.188, -3.682, -2.917], [0.0, -9.204, -2.917], [4.783, -11.965, -2.917], [3.188, -9.204, -2.917], [1.594, -6.443, -2.917], [0.0, -3.682, -2.917], [4.783, -6.443, -2.917], [3.188, -11.045, -2.277], [1.594, -8.284, -2.277], [0.0, -5.522, -2.277], [4.783, -8.284, -2.277], [3.188, -5.522, -2.277], [1.594, -2.761, -2.277], [0.0, 0.0, -2.277], [3.188, -11.045, -0.32], [1.594, -8.284, -0.32], [0.0, -5.522, -0.32], [4.783, -8.284, -0.32], [3.188, -5.522, -0.32], [1.594, -2.761, -0.32], [0.0, 0.0, -0.32], [3.188, -3.682, 0.32], [0.0, -9.204, 0.32], [4.783, -11.965, 0.32], [3.188, -9.204, 0.32], [1.594, -6.443, 0.32], [0.0, -3.682, 0.32], [4.783, -6.443, 0.32], [3.188, -3.682, 2.277], [0.0, -9.204, 2.277], [4.783, -11.965, 2.277], [3.188, -9.204, 2.277], [1.594, -6.443, 2.277], [0.0, -3.682, 2.277], [4.783, -6.443, 2.277], [3.188, -11.045, 2.917], [1.594, -8.284, 2.917], [0.0, -5.522, 2.917], [4.783, -8.284, 2.917], [3.188, -5.522, 2.917], [1.594, -2.761, 2.917], [0.0, 0.0, 2.917], [3.194, -11.051, 4.9], [1.583, -8.275, 4.873], [0.008, -5.5, 4.868], [4.772, -8.285, 4.87], [3.181, -5.502, 4.905], [1.601, -2.783, 4.922], [-0.01, -0.001, 4.87], [3.205, -3.672, 5.542], [-0.013, -9.197, 5.482], [4.808, -11.966, 5.476], [3.184, -9.191, 5.474], [1.58, -6.418, 5.472], [-0.023, -3.68, 5.522], [4.78, -6.454, 5.484], [3.175, -5.637, 8.055], [4.802, -11.952, 7.439], [3.208, -9.15, 7.414], [4.797, -6.479, 7.453], [1.584, -8.272, 8.02], [1.504, -2.705, 8.059], [-0.045, -3.692, 7.519], [3.19, -3.674, 7.679], [3.295, -10.95, 8.036], [1.539, -6.417, 7.429], [-0.025, -5.526, 8.175], [6.352, -5.5, 8.05], [-0.021, -9.181, 7.434], [4.77, -8.27, 8.203], [3.314, -3.68, 9.874], [3.26, -10.968, 10.035], [1.57, -6.464, 10.675], [0.031, -9.009, 10.555], [-0.088, -5.602, 10.164], [6.332, -5.541, 9.984], [4.685, -8.228, 10.196], [1.791, -2.596, 10.02], [3.161, -5.55, 10.037], [1.584, -8.194, 9.957], [4.635, -12.093, 10.8], [3.038, -9.13, 10.751], [-0.558, -3.977, 11.042], [4.773, -6.336, 10.798], [1.602, -2.975, 11.796], [4.138, -10.367, 13.193], [4.585, -7.589, 13.3], [0.848, -1.087, 13.271], [-0.138, -6.646, 13.268], [2.553, -5.677, 13.186], [1.939, -8.536, 13.314], [5.214, -4.867, 13.461], [3.311, -3.047, 13.558], [0.311, -3.94, 13.594], [3.125, -11.648, 15.666], [-0.133, -2.329, 15.574], [1.479, -6.969, 15.485], [1.971, -4.275, 15.613], [3.578, -8.885, 15.489], [-1.169, -7.927, 15.556], [-0.731, -5.173, 15.594], [0.899, -9.737, 15.539], [4.083, -6.073, 15.551], [-0.13, -6.698, 17.766], [3.032, -3.005, 17.799], [4.635, -7.626, 17.751], [0.375, -3.923, 17.784], [1.993, -8.523, 17.744], [5.18, -4.88, 17.802], [4.098, -10.38, 17.795], [0.927, -1.179, 17.791], [2.511, -5.775, 17.764], [5.153, -9.17, 19.973], [0.4, -8.28, 19.962], [3.572, -4.54, 19.995], [0.91, -5.482, 19.964], [2.506, -10.052, 19.979], [5.734, -6.376, 19.994], [4.623, -11.914, 20.024], [1.428, -2.747, 20.021], [3.05, -7.257, 19.945]]}, "structure_relaxed_in_r2scan": {"lattice_angstrom": [[-1.594, -8.284, 0.0], [6.377, -5.523, 0.0], [2.976, -0.544, 36.903]], "species": ["Mo", "Al", "Al", "Mo", "Al", "Mo", "Al", "Al", "Al", "N", "Al", "Al", "Al", "Al", "Al", "Al", "Al", "N", "N", "N", "N", "N", "N", "N", "Ga", "Ga", "Ga", "Ga", "Ga", "Ga", "Ga", "N", "N", "N", "N", "N", "N", "N", "Ga", "Ga", "Ga", "Ga", "Ga", "Ga", "Ga", "N", "N", "N", "N", "N", "N", "N", "Ga", "Ga", "Ga", "Ga", "Ga", "Ga", "Ga", "N", "N", "N", "N", "N", "N", "N", "Ga", "Ga", "Ga", "Ga", "Ga", "Ga", "Ga", "N", "N", "N", "N", "N", "N", "N", "Ga", "Ga", "Ga", "Ga", "Ga", "Ga", "Ga", "N", "N", "N", "N", "N", "N", "N", "Ga", "Ga", "Ga", "Ga", "Ga", "Ga", "Ga", "N", "N", "N", "N", "N", "N", "N", "Ga", "Ga", "Ga", "Ga", "Ga", "Ga", "Ga", "Ga", "N", "N", "N", "Ga", "Ga", "N", "N", "Ga", "N", "Ga", "Ga", "N", "Ga", "Al", "N", "Al", "Al", "N", "N", "N", "N", "N", "N", "Al", "Al", "Al", "Al", "Al", "Al", "Al", "Al", "Al", "Al", "Mo", "Mo", "Al", "Mo", "Al", "Al", "Al", "Al", "Al", "Al", "Al", "Al", "Al", "Al", "Al", "Al", "Al", "Al", "Al", "Mo", "Mo", "Mo", "Al", "Al", "Al", "Al", "Al", "Al", "Al", "Al", "Al"], "cartesian_positions_angstrom": [[-1.114, -7.782, -14.903], [1.535, -6.912, -14.837], [-0.808, -5.091, -14.717], [3.494, -8.938, -14.686], [2.988, -11.79, -14.739], [1.99, -4.265, -14.756], [0.889, -9.68, -14.72], [4.284, -6.226, -14.65], [-0.036, -2.415, -14.567], [3.41, -3.634, -13.016], [0.403, -5.861, -12.666], [6.256, -5.911, -12.611], [1.583, -8.243, -12.6], [4.658, -8.038, -12.545], [3.067, -10.588, -12.559], [1.702, -2.781, -12.562], [3.171, -5.44, -12.507], [0.022, -5.548, -10.792], [6.363, -5.54, -10.727], [3.222, -10.98, -10.712], [1.606, -2.784, -10.681], [4.755, -8.283, -10.66], [1.59, -8.312, -10.671], [3.18, -5.508, -10.616], [4.797, -11.966, -10.133], [-0.008, -3.706, -10.104], [-0.015, -9.217, -10.052], [3.225, -3.658, -10.045], [1.592, -6.455, -10.034], [4.781, -6.438, -10.022], [3.191, -9.185, -9.978], [4.785, -11.966, -8.147], [-0.002, -3.693, -8.13], [-0.007, -9.207, -8.099], [3.201, -3.672, -8.091], [1.588, -6.448, -8.087], [4.784, -6.442, -8.078], [3.186, -9.2, -8.051], [1.59, -2.768, -7.473], [-0.01, -5.525, -7.471], [-1.594, -8.273, -7.467], [3.185, -5.519, -7.461], [3.202, -11.051, -7.455], [4.796, -8.285, -7.454], [1.582, -8.286, -7.444], [3.193, -11.048, -5.504], [1.591, -8.285, -5.497], [-0.003, -5.523, -5.515], [4.788, -8.284, -5.503], [3.186, -5.522, -5.507], [1.592, -2.764, -5.515], [0.001, 0.004, -5.511], [3.188, -3.682, -4.872], [-0.004, -9.207, -4.87], [4.785, -11.966, -4.866], [3.191, -9.205, -4.87], [1.592, -6.442, -4.87], [0.002, -3.684, -4.869], [4.783, -6.44, -4.872], [3.188, -3.682, -2.917], [0.0, -9.204, -2.917], [4.783, -11.965, -2.917], [3.188, -9.204, -2.917], [1.594, -6.443, -2.917], [0.0, -3.682, -2.917], [4.783, -6.443, -2.917], [3.188, -11.045, -2.277], [1.594, -8.284, -2.277], [0.0, -5.522, -2.277], [4.783, -8.284, -2.277], [3.188, -5.522, -2.277], [1.594, -2.761, -2.277], [0.0, 0.0, -2.277], [3.188, -11.045, -0.32], [1.594, -8.284, -0.32], [0.0, -5.522, -0.32], [4.783, -8.284, -0.32], [3.188, -5.522, -0.32], [1.594, -2.761, -0.32], [0.0, 0.0, -0.32], [3.188, -3.682, 0.32], [0.0, -9.204, 0.32], [4.783, -11.965, 0.32], [3.188, -9.204, 0.32], [1.594, -6.443, 0.32], [0.0, -3.682, 0.32], [4.783, -6.443, 0.32], [3.188, -3.682, 2.277], [0.0, -9.204, 2.277], [4.783, -11.965, 2.277], [3.188, -9.204, 2.277], [1.594, -6.443, 2.277], [0.0, -3.682, 2.277], [4.783, -6.443, 2.277], [3.188, -11.045, 2.917], [1.594, -8.284, 2.917], [0.0, -5.522, 2.917], [4.783, -8.284, 2.917], [3.188, -5.522, 2.917], [1.594, -2.761, 2.917], [0.0, 0.0, 2.917], [3.211, -11.056, 4.862], [1.618, -8.291, 4.869], [0.014, -5.519, 4.867], [4.82, -8.299, 4.868], [3.213, -5.532, 4.865], [1.614, -2.786, 4.872], [0.021, -0.016, 4.867], [3.218, -3.692, 5.515], [0.024, -9.231, 5.496], [4.808, -11.977, 5.502], [3.228, -9.215, 5.495], [1.608, -6.436, 5.494], [0.027, -3.692, 5.558], [4.802, -6.465, 5.51], [3.224, -5.544, 8.093], [4.822, -11.996, 7.443], [3.257, -9.218, 7.435], [4.811, -6.482, 7.458], [1.652, -8.284, 7.986], [1.677, -2.799, 8.162], [0.051, -3.703, 7.546], [3.253, -3.699, 7.465], [3.256, -11.046, 8.1], [1.615, -6.427, 7.434], [0.012, -5.567, 8.161], [6.417, -5.564, 8.05], [0.049, -9.253, 7.441], [4.82, -8.3, 8.179], [3.568, -3.803, 10.728], [3.368, -11.005, 10.054], [1.645, -6.474, 10.647], [0.168, -9.049, 10.517], [-0.05, -5.704, 10.131], [6.442, -5.645, 9.983], [4.72, -8.301, 10.15], [2.012, -2.65, 10.089], [3.237, -5.548, 10.04], [1.668, -8.197, 9.897], [4.718, -12.202, 10.761], [3.068, -9.151, 10.701], [-0.644, -4.143, 11.012], [4.842, -6.413, 10.743], [1.362, -2.904, 11.752], [3.945, -10.27, 13.18], [4.422, -7.494, 13.279], [0.672, -0.944, 13.23], [-0.339, -6.551, 13.279], [2.312, -5.653, 13.193], [1.756, -8.451, 13.276], [4.985, -4.757, 13.292], [3.082, -2.932, 13.516], [0.106, -3.848, 13.542], [2.927, -11.561, 15.592], [-0.326, -2.268, 15.547], [1.277, -6.895, 15.468], [1.768, -4.173, 15.568], [3.397, -8.793, 15.444], [-1.404, -7.838, 15.516], [-0.906, -5.086, 15.584], [0.694, -9.647, 15.496], [3.896, -5.978, 15.498], [-0.327, -6.627, 17.753], [2.844, -2.917, 17.761], [4.436, -7.536, 17.712], [0.177, -3.852, 17.765], [1.793, -8.454, 17.712], [4.967, -4.793, 17.749], [3.889, -10.294, 17.742], [0.723, -1.093, 17.731], [2.308, -5.691, 17.716], [4.954, -9.072, 19.944], [0.212, -8.188, 19.925], [3.377, -4.452, 19.971], [0.707, -5.421, 19.966], [2.313, -9.974, 19.96], [5.561, -6.289, 19.945], [4.446, -11.809, 19.985], [1.24, -2.68, 19.991], [2.86, -7.157, 19.913]]}}], "notes_on_the_results": {"notes": ["in cells 1 and 2 the two interfaces together hold much more N than the semiconductor's formula gives, as the search could add and remove atoms; a real contact with less N to draw on could have another barrier", "a negative interface energy may mean that the two crystals gain by reacting, or may come from where a free chemical potential was put in its range. The barrier is that of the arrangements found, and another search could give a different one", "the search could add or remove atoms at the chemical potentials given, as if from a reservoir, and the interface energy includes what that gained; had the two crystals been their only source, with pure elements left over, the same cells would give 0.48 J/m², or less if those elements reacted in turn"]}, "run_times": ["structure search with the learned potential PET-MAD, 2 runs (180 to 199 atoms): 1,146 to 1,196 s each on 16 vCPUs (AMD EPYC).", "r²SCAN relaxation in our DFT code, 2 runs (180 to 199 atoms): 256 to 281 s each on 16 vCPUs (AMD EPYC).", "r²SCAN single point in our DFT code (199 atoms): 2,300 s on 16 vCPUs (AMD EPYC).", "r²SCAN single point in our DFT code (180 atoms): 153 s on 16 vCPUs (AMD EPYC)."]}